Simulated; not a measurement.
{"formula": "CaV4O8", "space_group": "C2/m", "property": "infrared spectrum", "method": {"name": "r²SCAN+U (U = 1 eV on V), from the harmonic vibrations at Γ and the Born charges, with those charges from Berry phases, and with the electronic permittivity in HSE06", "program": "dft", "known_error": "In our tests of r²SCAN on 200 measured infrared and Raman lines of 41 crystals, half of the frequencies were within 1.6% and nine in ten within 7%, soft ones worst, but no intensity was compared with a measurement; none of those tests was on a magnet."}, "notes": ["In our tests HSE06's electronic permittivity was 5% below the measured one in MnO, and 7 to 25% below PBEsol+U's in four oxides.", "By symmetry, the optical modes are 10Ag + 8Bg, seen in Raman spectra alone; and 7Au + 11Bu, seen in infrared spectra alone.", "Only a few kinds of bond are examined in naming a mode's motion, so it may also stretch others.", "The lines are at their harmonic, transverse frequencies, and a negative one is imaginary. Stability away from Γ wasn't calculated. Intensities are areas, averaged over directions and for a mole of the formula as it's written. A relative one has the largest as 100, and is null where symmetry forbids the line. Brackets give the direction of the field that is absorbed. Only the main shares of the kinetic energy are given.", "The remaining notes are on the crystal's structure and ground state.", "In our tests on oxides, the gap in r²SCAN with a U missed measured ones by 0.5 eV on average, and was about as often too wide as too narrow.", "r²SCAN+U can choose the wrong magnetic order, or give one to a crystal that really has none."], "caution": "Some of these results are doubtful; see the notes after them.", "structure": {"cell": {"a": 10.045, "b": 5.923, "c": 7.488, "beta": 132.26}, "sites": [["Ca", "2a", 0, 0, 0], ["V", "4h", 0, 0.2411, 0.5], ["V", "4i", 0.2814, 0, 0.5439], ["O", "4i", 0.0074, 0, 0.326], ["O", "4i", 0.512, 0, 0.6908], ["O", "8j", 0.2341, 0.2408, 0.313]], "relaxed_in": "r²SCAN+U (U = 1 eV on V)", "starting_structure": "a calculated one from the Alexandria database"}, "values": {"infrared_active_lines": 18, "strongest_line_cm-1": null, "as_calculated_for_the_unstable_structure": {"strongest_line_cm-1": null, "its_intensity_km_per_mol": null, "total_intensity_km_per_mol": 15416, "highest_polar_longitudinal_frequency_cm-1": 764, "lines": [{"frequency_cm-1": -78, "symmetry": "Au (∥ b)", "relative_intensity": 100, "raman_active": false, "kinetic_energy": "V 54%, O 43%"}, {"frequency_cm-1": 111, "symmetry": "Bu (⊥ b)", "relative_intensity": 4, "raman_active": false, "kinetic_energy": "Ca 73%, V 19%"}, {"frequency_cm-1": 139, "symmetry": "Bg", "relative_intensity": null, "raman_active": true, "kinetic_energy": "V 85%, O 15%"}, {"frequency_cm-1": 152, "symmetry": "Ag", "relative_intensity": null, "raman_active": true, "kinetic_energy": "V 83%, O 17%"}, {"frequency_cm-1": 166, "symmetry": "Bu (⊥ b)", "relative_intensity": 4, "raman_active": false, "kinetic_energy": "V 86%"}, {"frequency_cm-1": 169, "symmetry": "Au (∥ b)", "relative_intensity": 0, "raman_active": false, "kinetic_energy": "Ca 86%"}, {"frequency_cm-1": 206, "symmetry": "Bg", "relative_intensity": null, "raman_active": true, "kinetic_energy": "V 79%, O 21%"}, {"frequency_cm-1": 232, "symmetry": "Ag", "relative_intensity": null, "raman_active": true, "kinetic_energy": "V 85%, O 15%"}, {"frequency_cm-1": 252, "symmetry": "Bu (⊥ b)", "relative_intensity": 62, "raman_active": false, "kinetic_energy": "O 45%, V 33%, Ca 23%"}, {"frequency_cm-1": 264, "symmetry": "Ag", "relative_intensity": null, "raman_active": true, "kinetic_energy": "V 62%, O 38%"}, {"frequency_cm-1": 289, "symmetry": "Au (∥ b)", "relative_intensity": 26, "raman_active": false, "kinetic_energy": "O 64%, V 35%"}, {"frequency_cm-1": 301, "symmetry": "Bu (⊥ b)", "relative_intensity": 16, "raman_active": false, "kinetic_energy": "Ca 69%, O 19%"}, {"frequency_cm-1": 344, "symmetry": "Bg", "relative_intensity": null, "raman_active": true, "kinetic_energy": "O 54%, V 46%"}, {"frequency_cm-1": 349, "symmetry": "Bg", "relative_intensity": null, "raman_active": true, "kinetic_energy": "O 87%", "motion": "stretches V–O"}, {"frequency_cm-1": 361, "symmetry": "Bu (⊥ b)", "relative_intensity": 22, "raman_active": false, "kinetic_energy": "O 81%, V 18%", "motion": "stretches V–O"}, {"frequency_cm-1": 365, "symmetry": "Bu (⊥ b)", "relative_intensity": 29, "raman_active": false, "kinetic_energy": "O 76%, V 20%"}, {"frequency_cm-1": 369, "symmetry": "Ag", "relative_intensity": null, "raman_active": true, "kinetic_energy": "O 99%"}, {"frequency_cm-1": 383, "symmetry": "Au (∥ b)", "relative_intensity": 3, "raman_active": false, "kinetic_energy": "O 97%"}, {"frequency_cm-1": 384, "symmetry": "Ag", "relative_intensity": null, "raman_active": true, "kinetic_energy": "O 97%"}, {"frequency_cm-1": 391, "symmetry": "Au (∥ b)", "relative_intensity": 93, "raman_active": false, "kinetic_energy": "O 70%, V 30%", "motion": "stretches V–O"}, {"frequency_cm-1": 398, "symmetry": "Bg", "relative_intensity": null, "raman_active": true, "kinetic_energy": "O 84%, V 16%", "motion": "stretches V–O"}, {"frequency_cm-1": 450, "symmetry": "Bg", "relative_intensity": null, "raman_active": true, "kinetic_energy": "O 90%", "motion": "stretches V–O"}, {"frequency_cm-1": 464, "symmetry": "Bu (⊥ b)", "relative_intensity": 54, "raman_active": false, "kinetic_energy": "O 89%", "motion": "stretches V–O"}, {"frequency_cm-1": 475, "symmetry": "Ag", "relative_intensity": null, "raman_active": true, "kinetic_energy": "O 84%, V 16%"}, {"frequency_cm-1": 483, "symmetry": "Au (∥ b)", "relative_intensity": 37, "raman_active": false, "kinetic_energy": "O 88%", "motion": "stretches V–O"}, {"frequency_cm-1": 487, "symmetry": "Ag", "relative_intensity": null, "raman_active": true, "kinetic_energy": "O 86%", "motion": "stretches V–O"}, {"frequency_cm-1": 495, "symmetry": "Bg", "relative_intensity": null, "raman_active": true, "kinetic_energy": "O 79%, V 21%", "motion": "stretches V–O"}, {"frequency_cm-1": 497, "symmetry": "Bu (⊥ b)", "relative_intensity": 24, "raman_active": false, "kinetic_energy": "O 80%, V 19%", "motion": "stretches V–O"}, {"frequency_cm-1": 535, "symmetry": "Bg", "relative_intensity": null, "raman_active": true, "kinetic_energy": "O 70%, V 30%", "motion": "stretches V–O"}, {"frequency_cm-1": 536, "symmetry": "Bu (⊥ b)", "relative_intensity": 16, "raman_active": false, "kinetic_energy": "O 70%, V 29%", "motion": "stretches V–O"}, {"frequency_cm-1": 552, "symmetry": "Ag", "relative_intensity": null, "raman_active": true, "kinetic_energy": "O 97%", "motion": "stretches V–O"}, {"frequency_cm-1": 567, "symmetry": "Au (∥ b)", "relative_intensity": 0, "raman_active": false, "kinetic_energy": "O 100%"}, {"frequency_cm-1": 569, "symmetry": "Bu (⊥ b)", "relative_intensity": 22, "raman_active": false, "kinetic_energy": "O 83%, V 17%", "motion": "stretches V–O"}, {"frequency_cm-1": 620, "symmetry": "Ag", "relative_intensity": null, "raman_active": true, "kinetic_energy": "O 99%"}, {"frequency_cm-1": 672, "symmetry": "Ag", "relative_intensity": null, "raman_active": true, "kinetic_energy": "O 69%, V 31%", "motion": "stretches V–O"}, {"frequency_cm-1": 676, "symmetry": "Bu (⊥ b)", "relative_intensity": 21, "raman_active": false, "kinetic_energy": "O 72%, V 28%", "motion": "stretches V–O"}]}}, "ground_state": {"method": "r²SCAN+U", "program": "dft", "energy_above_hull_meV_per_atom": 90, "magnetic_order": "ferromagnetic", "kind_of_order_is_decided_in_this_method": false}, "notes_on_the_results": {"notes": ["The mode at 78i cm⁻¹ would give the strongest line if its frequency were real. The second strongest line, at 391 cm⁻¹, is 93% as strong as the strongest, so a small error could make them change places. No line or strength counts as a value, since the structure is unstable.", "The Born charges, as means over directions and each element's atoms, are 2.78 for Ca, 4.00 for V and −2.35 for O. A line's dipole needn't follow from the mean Born charges, since their principal values run from 1.92 to 3.96 for Ca, from 1.24 to 7.79 for V and from −3.94 to −0.90 for O.", "An imaginary frequency means that in r²SCAN+U the crystal would distort along that vibration. Moving the atoms along the vibration at 78i cm⁻¹ would lower the space group to C2.", "The remaining notes are on the crystal's structure and ground state.", "The magnetic order is undecided, since the lowest states are too close to rank with confidence."]}, "run_times": {"this_property": ["r²SCAN+U finite-difference Γ-point phonons with their ground state (13 atoms, 245 k-points, spin-polarised): 9.8 min on 16 vCPUs (AMD EPYC).", "r²SCAN+U single point with Berry-phase polarisation, 24 runs (13 atoms, 7×7×7 k-mesh, spin-polarised): 17 s to 3.0 min each on 16 vCPUs, summing to 21 min.", "HSE06 single point (13 atoms, 45 k-points, spin-polarised): 4.0 min on 16 vCPUs (Intel Xeon).", "HSE06 DFPT permittivity and Born charges with their ground state (13 atoms, 45 k-points, further k-points of its own for the field's response, spin-polarised): 4.7 min on 32 vCPUs (Intel Xeon).", "Together these used 12 vCPU-hours."]}}